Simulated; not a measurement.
{"formula": "BiMoO4F", "space_group": "C2/m", "property": "quasiparticle band gap", "method": {"name": "G₀W₀ from r²SCAN, without phonons or spin–orbit coupling, but for the values that name the coupling", "program": "dft", "known_error": "In our tests on 47 oxides of early transition metals, G₀W₀ from r²SCAN was nearly always too wide: by 0.3 eV on average against ten band gaps, and by 1.2 against 37 edges of absorption. With Ti, V or Cr that is probably partly because our basis is incomplete."}, "notes": ["For the gap with spin–orbit coupling, each band edge is moved as the coupling moves it in r²SCAN.", "Excitons absorb light below this gap: by some tens of meV in a covalent semiconductor, by up to several tenths of an eV in an oxide, and by 1 to 4 eV where molecular ions or separate groups, such as NO₂⁻ or VO₄³⁻, hold them.", "The DFT code gives the quasiparticle levels, and our own scripts extrapolate them in plane waves and k-points and interpolate them onto a denser mesh of k-points.", "Coordinates of k are in the reciprocal axes of the conventional cell."], "values": {"band_gap_eV": 5.54, "gap_type": "indirect", "valence_top_at": "near k = (0.64, 0, 0.22)", "conduction_bottom_at": "zone-boundary point k = (1, 0, −0.5)", "least_direct_gap_eV": 5.66, "least_direct_gap_at": "near k = (0.79, 0, 0.3)", "numerical_error_eV": 0.07, "quasiparticle_weight_at_valence_top": 0.77, "quasiparticle_weight_at_conduction_bottom": 0.79, "gap_between_the_same_states_in_r²SCAN_eV": 3.77, "gap_between_the_same_states_with_bare_exchange_eV": 12.5, "band_gap_with_spin_orbit_eV": 5.3, "least_direct_gap_with_spin_orbit_eV": 5.42}, "structure": {"cell": {"a": 9.781, "b": 7.446, "c": 7.134, "beta": 107.71}, "sites": [["Bi", "4i", 0.2009, 0, 0.1305], ["Mo", "4i", 0.3493, 0, 0.7112], ["O", "4i", 0.2487, 0, 0.4589], ["O", "4i", 0.4684, 0, 0.2613], ["O", "8j", 0.1935, 0.3111, 0.1646], ["F", "4i", 0.011, 0, 0.8264]], "relaxed_in": "r²SCAN", "starting_structure": "a calculated one from the Alexandria database"}, "ground_state": {"method": "r²SCAN", "program": "dft", "energy_above_hull_meV_per_atom": 14, "band_gap_eV": 3.77, "band_gap_with_spin_orbit_eV": 3.53, "magnetic_order": "none"}, "notes_on_the_results": {"notes": ["On 32 k-points, with the screening and the empty bands cut off at 100 eV, G₀W₀'s gap is an unconverged 5.38 eV. Extrapolating the mesh, from 12 and 32 points, changes that by −0.02 eV. Extrapolating the basis, by runs with harder PAW files and cutoffs of up to 260 eV on a coarser mesh, and by a remainder that is fitted to higher cutoffs in small cells, changes it by +0.17 eV. An edge lies between the mesh's points, where the correction is interpolated. The numerical error is about ±0.07 eV, mostly from the basis.", "The remaining notes are on the crystal's structure and ground state.", "The crystal lies 14 meV per atom above another structure of this formula, one built by analogy with a form of YMoO₄F, in space group P2_1/c."]}, "run_times": {"this_property": ["G₀W₀@r²SCAN quasiparticle energies with their ground state, 4 runs (14 atoms): from 20 s (4 k-points, 622 bands, 100 eV screening cutoff) to 90 s (4 k-points, 1,259 bands, 165 eV screening cutoff) on 4 vCPUs (Intel Xeon), summing to 3.5 min.", "G₀W₀@r²SCAN quasiparticle energies with their ground state, 2 runs (14 atoms): 32 s (4 k-points, 2,424 bands, 260 eV screening cutoff) and 34 s (32 k-points, 622 bands, 100 eV screening cutoff) on 16 vCPUs.", "r²SCAN single point with band energies, 2 runs (14 atoms, 45 k-points): 9 s (bands at 11 k-points) and 13 s (bands at 4 k-points) on 4 vCPUs (Intel Xeon).", "r²SCAN+SOC single point with band energies (14 atoms, 45 k-points, with a search for the band edges over many further k-points): 18 s on 16 vCPUs (Intel Xeon).", "Together these used 38 vCPU-minutes."]}}